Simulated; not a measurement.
{"formula": "K4SrCl6", "space_group": "R-3c", "property": "Bader charges", "method": {"name": "r²SCAN+rVV10, with Bader's analysis of the density", "program": "our DFT code", "known_error": "In our tests on over 100 crystals, our DFT code's and VASP's mean charges of an element differed by 0.01 e in the median, and by about 0.3 e at most, in perchlorates, where our DFT code's match a calculation with all the electrons."}, "notes": ["A Bader charge is not an oxidation state: in a salt it's usually smaller, and in an alloy it also counts how the atoms share the space.", "Our own script averages the atoms' charges, and gives any maximum of the density on a bond between two like atoms of a non-metal or metalloid to those atoms.", "The remaining notes are on the crystal's structure and ground state.", "The gap of a halide in r²SCAN+rVV10 is typically 25 to 35% too narrow, by our tests."], "values": {"mean_charges_e": {"K": 0.87, "Sr": 1.57, "Cl": -0.84}, "mean_basin_volumes_Å3": {"K": 21.8, "Sr": 17.4, "Cl": 36.3}}, "structure": {"cell": {"a": 12.314, "c": 15.117}, "sites": [["K", "6a", 0, 0, 0.25], ["K", "18e", 0.3747, 0, 0.25], ["Sr", "6b", 0, 0, 0], ["Cl", "36f", 0.0315, 0.1995, 0.3903]], "relaxed_in": "r²SCAN+rVV10", "starting_structure": "a calculated one from the Alexandria database"}, "ground_state": {"method": "r²SCAN+rVV10", "program": "our DFT code", "energy_above_hull_meV_per_atom": 45, "magnetic_order": "none"}, "notes_on_the_results": {"notes": ["The basins leave out 3% of the cell, where the density is under 0.001 electrons per bohr³."]}, "run_times": {"this_property": ["Our DFT code, r²SCAN+rVV10 single point with Bader charges (22 atoms, 54 k-points): 12 s on 16 vCPUs (Intel Xeon)."]}}